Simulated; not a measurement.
{"formula": "SrLaGaO4", "space_group": "Cmcm", "property": "effective masses", "method": {"name": "r²SCAN without spin–orbit coupling or phonons, as the bare bands' conductivity masses, averaged over each edge's carriers at 300 K", "program": "The DFT code and BoltzTraP2 26.3.1", "known_error": "In our tests against HSE06 with spin–orbit coupling, r²SCAN's mean masses were 8% off for the electrons of 12 semiconductors and 13% off for the holes of nine, which were mostly too light."}, "notes": ["A carrier's mass is the harmonic mean over directions.", "The distance to the next band is the least at one k-point, among the states within 0.1 eV of the edge.", "Coordinates of k are in the reciprocal axes of the conventional cell.", "The remaining notes are on the crystal's structure and ground state.", "The gap in r²SCAN is typically 20 to 30% too narrow, by our tests."], "caution": "The crystal's structure or ground state is in some doubt; see the notes after the results.", "values": {"electron_mass_mₑ": 0.65, "electron_masses_by_direction_mₑ": {"along c": 0.57, "along a": 0.57, "along b": 0.9}, "electron_density_of_states_mass_mₑ": 0.65, "effective_density_of_conduction_states_at_300_K_per_cm3": 1.3e+19, "conduction_bottom_at": "zone-boundary point k = (0, 1, 0)", "distance_to_the_next_conduction_band_eV": 1.05, "hole_mass_mₑ": 2.4, "hole_masses_by_direction_mₑ": {"along b": 2.0, "along a": 2.2, "along c": 3.4}, "hole_density_of_states_mass_mₑ": 8.3, "effective_density_of_valence_states_at_300_K_per_cm3": 6e+20, "valence_top_at": "near k = (0.21, 0, 0.19)", "distance_to_the_next_valence_band_eV": 0.0}, "structure": {"cell": {"a": 5.436, "b": 12.63, "c": 5.438}, "sites": [["Sr", "4c", 0, 0.1059, 0.25], ["La", "4c", 0, 0.3897, 0.25], ["Ga", "4c", 0, 0.7553, 0.25], ["O", "4c", 0, 0.5774, 0.25], ["O", "4c", 0, 0.9127, 0.25], ["O", "8d", 0.25, 0.25, 0]], "relaxed_in": "r²SCAN", "starting_structure": "a calculated one from the Alexandria database"}, "ground_state": {"method": "r²SCAN", "program": "dft", "energy_above_hull_meV_per_atom": 7, "magnetic_order": "none"}, "notes_on_the_results": {"notes": ["The remaining notes are on the crystal's structure and ground state.", "The crystal lies 7 meV per atom above another structure of this formula, one from the Materials Project in space group I4mm."]}, "run_times": {"this_property": ["r²SCAN single point with band energies, 2 runs (14 atoms, 75 k-points): 8 s (bands at 1 k-point) and 14 s (bands at 62 k-points) on 4 vCPUs (AMD EPYC).", "r²SCAN single point with band energies, 5 runs (14 atoms, 75 k-points): from 9 s (bands at 249 k-points) to 13 s (bands at 320 k-points) on 16 vCPUs (AMD EPYC), summing to 51 s.", "BoltzTraP2, band interpolation and Boltzmann transport (14 atoms, 8 bands, 723 irreducible k-points): 28 s on 4 vCPUs (AMD EPYC).", "Together these used 17 vCPU-minutes."]}}